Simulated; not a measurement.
{"formula": "AgMnH2Cl8", "space_group": "C2/m", "property": "band gap", "method": {"name": "HSE06, without phonons or spin–orbit coupling", "program": "dft", "known_error": "In our tests on 44 magnetic insulators of 3d metals, HSE06 missed the measured gap, mostly an edge of absorption, by 0.7 eV on average, and was usually too wide."}, "notes": ["Whether the gap is direct is judged in the zone of the magnetic cell, which is twice as large as the crystal's primitive cell and folds its bands.", "HSE06 can hold up moments and open a false gap in a compound that is really a metal, as many with one d electron or a mixed valence are.", "The remaining notes are on the crystal's structure and ground state.", "r²SCAN+U+rVV10 can choose the wrong magnetic order, or give one to a crystal that really has none."], "structure": {"cell": {"a": 9.771, "b": 7.626, "c": 6.955, "beta": 91.43}, "sites": [["Ag", "2a", 0, 0, 0], ["Mn", "2c", 0, 0, 0.5], ["H", "4i", 0.2802, 0, 0.8002], ["Cl", "4i", 0.2325, 0, 0.5016], ["Cl", "4i", 0.2951, 0, 0.9891], ["Cl", "8j", 0.0025, 0.2144, 0.7317]], "relaxed_in": "r²SCAN+U+rVV10 (U = 1.7 eV on Mn)", "starting_structure": "a calculated one from the Alexandria database"}, "values": {"band_gap_eV": 1.6, "gap_type": "direct", "least_direct_gap_eV": 1.6, "sizes_of_the_largest_moments_within_atomic_spheres_μB": {"Mn": 3.14, "Ag": 0.41, "Cl": 0.17}}, "ground_state": {"method": "r²SCAN+U+rVV10", "program": "dft", "energy_above_hull_meV_per_atom": 32, "band_gap_eV": 0.6, "magnetic_order": "antiferromagnetic"}, "notes_on_the_results": {"notes": ["The remaining notes are on the crystal's structure and ground state.", "The crystal's relaxation began in space group P-1 with 12 atoms in the primitive cell, and ended within 0.03 Å of the higher symmetry of space group C2/m."]}, "run_times": {"this_property": ["HSE06 single point with band energies (24 atoms, 16 k-points, bands at 13 k-points, spin-polarised): 96 s on 32 vCPUs (Intel Xeon)."]}}